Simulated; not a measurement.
{"formula": "K2NaCrO4", "space_group": "I-4", "property": "Bader charges", "method": {"name": "r²SCAN+U (U = 1 eV on Cr), with Bader's analysis of the density", "program": "our DFT code", "known_error": "In our tests on over 100 crystals, our DFT code's and VASP's mean charges of an element differed by 0.01 e in the median, and by about 0.3 e at most, in perchlorates, where our DFT code's match a calculation with all the electrons."}, "notes": ["A Bader charge is not an oxidation state: in a salt it's usually smaller, and in an alloy it also counts how the atoms share the space.", "Our own script averages the atoms' charges, and gives any maximum of the density on a bond between two like atoms of a non-metal or metalloid to those atoms.", "The remaining notes are on the crystal's structure and ground state.", "r²SCAN+U can choose the wrong magnetic order, or give one to a crystal that really has none."], "caution": "The crystal's structure or ground state is in some doubt; see the notes after the results.", "values": {"mean_charges_e": {"K": 0.85, "Na": 0.88, "Cr": 2.07, "O": -1.16}, "mean_basin_volumes_Å3": {"K": 20.0, "Na": 8.9, "Cr": 7.8, "O": 18.5}}, "structure": {"cell": {"a": 6.045, "c": 7.152}, "sites": [["K", "2a", 0, 0, 0], ["K", "2c", 0, 0.5, 0.25], ["Na", "2b", 0, 0, 0.5], ["Cr", "2d", 0, 0.5, 0.75], ["O", "8g", 0.1431, 0.3097, 0.6222]], "relaxed_in": "r²SCAN+U (U = 1 eV on Cr)", "starting_structure": "a calculated one from the Alexandria database"}, "ground_state": {"method": "r²SCAN+U", "program": "our DFT code", "energy_above_hull_meV_per_atom": 25, "magnetic_order": "antiferromagnetic", "kind_of_order_is_decided_in_this_method": false}, "notes_on_the_results": {"notes": ["The remaining notes are on the crystal's structure and ground state.", "The magnetic order is undecided, since the lowest states are too close to rank with confidence.", "The gap depends on the order: in r²SCAN+U and on the same k-points, another state, with a net moment of 1.0 μB per formula unit, has a gap that is 0.16 eV narrower.", "In our tests on oxides of tetravalent or pentavalent Cr, so narrow a gap in r²SCAN with a U was typically a quarter of HSE06's. So it may be several times too narrow, though the only one that we could set against measurement was too wide."]}, "run_times": {"this_property": ["Our DFT code, r²SCAN+U single point with Bader charges (16 atoms, 144 k-points, spin-polarised): 36 s on 16 vCPUs (AMD EPYC)."]}}